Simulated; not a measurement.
{"formula": "CoPdO2", "space_group": "R-3m", "property": "relaxed structure and ground state", "method": {"name": "revPBE", "program": "dft", "in_general": "The crystal is relaxed with density functional theory in a plane-wave PAW code, using revPBE, a GGA functional, with spin. DFT starts from a learned potential's guess (PET-MAD or PET-OMat) where that lies near the starting structure, and from the starting structure too where the guess goes far. A few collinear magnetic orders are tried wherever a moment survives, and the relaxation keeps the starting symmetry unless such an order lowers it. All this is at 0 K, for perfectly ordered crystals, without zero-point energy, spin–orbit coupling, a Hubbard U or long-range dispersion forces."}, "structure": {"cell": {"a": 2.883, "c": 17.941}, "sites": [["Co", "3a", 0, 0, 0], ["Pd", "3b", 0, 0, 0.5], ["O", "6c", 0, 0, 0.3871]], "relaxed_in": "revPBE", "starting_structure": "a calculated one from the Materials Project", "before_relaxation": {"space_group": "R-3m", "cell": {"a": 2.863, "c": 17.873}, "sites": [["Co", "3a", 0, 0, 0], ["Pd", "3b", 0, 0, 0.5], ["O", "6c", 0, 0, 0.3875]]}}, "values": {"volume_Å3_per_atom": 10.76, "density_g_per_cm3": 7.61, "formation_energy_eV_per_atom": -0.707, "band_gap_eV": 0.0, "magnetic_order": "none"}, "notes_on_the_results": {"notes": ["Relaxed CoPdO₂: space group R-3m, 4 atoms in the primitive cell, 10.76 Å³ per atom, 7.61 g/cm³", "Neighbours: Co has 6 O at 1.92 Å [CoO₆ octahedron, angles 83 to 97°]. Pd has 2 O at 2.03 Å (180° apart) and 6 Pd at 2.88 Å. O has 3 Co at 1.92 Å and 1 Pd at 2.03 Å. The shortest Co–Co distance is 2.88 Å and Co–Pd 3.42 Å.", "Formation energy: −0.707 eV per atom, from ferromagnetic hcp Co (space group P6_3/mmc), fcc Pd (space group Fm-3m, ferromagnetic in revPBE, unlike the real metal) and O₂ molecules.", "Magnetism: no moments. No lower state came from starting with parallel or opposed spins. The first, coarse run had moments, which died in the relaxation.", "Band gap (revPBE): none, so it is a metal. The density of states at the Fermi level, averaged over about 0.1 eV, is 0.20 per eV per atom."]}, "run_times": {"this_calculation": ["revPBE single point, 21 runs: from 4 s (4 atoms, 256 k-points, spin-polarised) to 17 s (8 atoms, 200 k-points, spin-polarised, light settings) on 4 vCPUs, summing to 2.5 min.", "revPBE relaxation, 2 runs (4 atoms, 1,323 k-points, spin-polarised): 13 s (6 steps) and 15 s (7 steps) on 4 vCPUs (Intel Xeon).", "revPBE relaxation (4 atoms, 6,125 k-points, 4 steps): 5 s on 16 vCPUs (AMD EPYC).", "revPBE single point with band energies (4 atoms, 1,323 k-points, bands at 582 k-points): 8 s on 4 vCPUs (AMD EPYC).", "Together these used 14 vCPU-minutes."]}}